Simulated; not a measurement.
{"material": "amorphous Ta₅₈La₄₂ oxide", "family": "optical oxide films and glasses", "design": {"base": "Ta", "second": "La", "second_percent": 42, "third": null, "third_percent": 0, "fourth": null, "fourth_percent": 0}, "nominal_atomic_percent": {"La": 13.64, "O": 67.53, "Ta": 18.83}, "method": "One cell of this glass, which learned potentials quenched from the melt and DFT then relaxed. One cell's values scatter about the glass's. Springs kept the hot anions from pairing. So fast a quench leaves more disorder than a real glass has, and the composition may really crystallise or unmix. VASP then calculated the cells in r²SCAN+rVV10 at one k-point, without spin. A cell counts as relaxed if no force is over 0.15 eV/Å. A learned potential proposes how the ions follow a strain or a field, and directions in which it slides are pinned. That can leave one cell's modulus a fifth too high. The moduli are Voigt's averages, an upper bound. Neighbours are counted within 1.32 times the cation's usual distance to its three nearest anions, and their means are over the cations. The mean bond length averages each kind of bond's median. The formation energy is from the elements' crystals and molecules, whose runs had their own cutoff and k-meshes, with no correction. The electrons' responses are plain r²SCAN's. The spectrum is of independent electrons on a finer mesh, with the empty bands raised by HSE06's shift. Tauc's line is fitted where α is 30,000 to 200,000 per cm, and no gap is given where it ends well below the cells' lowest transitions. The index is at 633 nm, from ε∞ in a finite field, with that spectrum's dispersion.", "check_against_measurements": {"summary": "Against measurements on dense films and bulk glasses of oxides and oxynitrides, this method's mean error, and its root-mean-square error in a change, were: density 1% low and 5% (45 cases); Young's modulus 18% low and 21% (29 cases); index 1% high and 3% (34 cases); dielectric constant κ 3% low and 37% (76 cases); Tauc gap 13% low and 23% (31 cases, and 1 with no value). Over amorphous materials of all sorts, they were 1% high and 2% for 50 bond lengths, and 1% high and 13% for 53 coordination numbers. No formation energy or thermal conductivity was compared.", "properties": {"density": {"bar": "met", "least_change_taken_as_resolved": "12%"}, "Young's modulus": {"bar": "missed, with an error in a change of 21% (23% among films), against a bar of 11% and 64% for predicting no change", "least_change_taken_as_resolved": "26%"}, "refractive index": {"bar": "missed, with an error in a change of 4.1% among films, against a bar of 3.5% and 19% for predicting no change", "least_change_taken_as_resolved": "7%"}, "dielectric constant κ": {"bar": "missed, with an error in a change of 37% (45% among films), against a bar of 15% and 90% for predicting no change", "least_change_taken_as_resolved": "57%"}, "Tauc gap": {"bar": "missed, with an error in a change of 23%, against a bar of 9% and 39% for predicting no change", "least_change_taken_as_resolved": "26%"}, "mean bond length": {"bar": "missed, with an error in a change of 2.7% among films, against a bar of 2% and 22% for predicting no change", "least_change_taken_as_resolved": "4%"}, "mean coordination number": {"bar": "missed, with an error in a change of 13% (15% among films), against a bar of 10% and 69% for predicting no change", "least_change_taken_as_resolved": "17%"}}}, "known_limit": "In the comparison with measurements, five of nine films with much La or Zr had a calculated κ of 1.6 to 1.8 times the measured one, though two of LaLuO₃ had a third too little. So a rise in κ that comes from adding either may not be real.", "atoms_in_the_cell": {"La": 14, "O": 66, "Ta": 18}, "density_g_per_cm3": 7.15, "youngs_modulus_gpa": 85.85, "mean_coordination": 6.406, "mean_bond_length_angstrom": 2.234, "formation_energy_ev_per_atom": -3.388, "static_dielectric_constant": 20.115, "refractive_index": 2.05, "tauc_gap_ev": 5.096, "bulk_modulus_gpa": 85.038, "shear_modulus_gpa": 32.232, "electronic_dielectric_constant": 4.059, "hse06_gap_between_levels_at_gamma_ev": 4.832, "failures": [], "structure_from_the_learned_potential": {"cubic_cell_side_angstrom": 11.374, "positions_angstrom": {"La": [[10.841, 6.659, 5.806], [7.691, 4.687, 2.374], [6.351, 0.231, 7.051], [0.087, 2.362, 0.957], [4.827, 3.646, 11.328], [1.823, 8.866, 3.365], [10.77, 6.627, 0.689], [9.623, 8.697, 8.842], [5.51, 10.115, 3.496], [1.13, 4.861, 9.346], [10.105, 10.897, 4.562], [11.04, 10.398, 0.567], [5.932, 9.155, 10.984], [7.019, 5.517, 6.023]], "O": [[10.24, 8.58, 11.038], [1.513, 9.255, 9.095], [0.302, 4.146, 5.785], [6.875, 2.599, 1.065], [8.219, 4.785, 8.125], [7.664, 7.453, 9.998], [3.261, 4.827, 1.29], [3.097, 5.361, 3.776], [0.776, 9.976, 5.325], [4.073, 8.048, 3.151], [10.153, 6.132, 9.554], [0.046, 5.442, 3.477], [3.112, 10.848, 3.685], [3.229, 9.323, 6.769], [1.058, 3.104, 3.099], [9.497, 0.964, 0.864], [3.978, 7.815, 9.036], [2.232, 1.19, 1.484], [10.528, 2.002, 4.917], [4.612, 10.674, 1.345], [1.972, 2.839, 7.74], [5.857, 9.563, 5.9], [7.261, 7.418, 4.403], [0.688, 4.579, 0.796], [1.121, 0.102, 7.65], [3.438, 4.153, 9.426], [5.611, 4.368, 7.538], [4.381, 6.853, 6.203], [8.16, 2.209, 9.772], [0.042, 2.689, 10.019], [8.467, 10.117, 6.958], [6.679, 4.544, 10.135], [0.433, 0.155, 2.973], [1.509, 6.844, 10.524], [7.046, 8.932, 1.872], [7.843, 10.014, 4.242], [10.026, 9.407, 2.48], [9.007, 6.727, 2.367], [1.872, 9.41, 0.628], [3.65, 4.025, 5.956], [10.7, 1.927, 7.604], [5.691, 5.786, 1.779], [9.064, 4.741, 4.724], [1.746, 1.396, 5.263], [5.384, 2.301, 8.903], [1.369, 0.425, 10.559], [8.875, 7.293, 6.9], [5.905, 0.978, 4.621], [7.458, 2.299, 6.995], [6.136, 3.9, 4.374], [3.775, 10.084, 10.314], [10.251, 11.159, 9.644], [9.605, 8.458, 4.813], [4.182, 1.494, 11.016], [4.066, 7.606, 0.343], [1.689, 7.255, 5.056], [9.709, 3.311, 2.431], [0.008, 8.403, 7.3], [8.828, 5.154, 0.257], [6.549, 7.566, 7.197], [4.465, 1.764, 6.603], [1.832, 5.759, 7.26], [3.697, 2.292, 3.461], [1.784, 6.842, 2.037], [5.767, 9.809, 8.538], [7.081, 11.181, 11.058]], "Ta": [[4.893, 8.491, 7.506], [1.416, 9.672, 7.098], [0.184, 0.972, 9.16], [7.881, 1.388, 0.058], [0.657, 2.414, 6.402], [8.462, 8.398, 3.006], [10.496, 3.722, 4.064], [7.066, 3.251, 8.519], [2.124, 1.005, 3.418], [4.033, 6.611, 1.923], [7.804, 8.654, 5.929], [2.544, 8.409, 10.395], [1.675, 4.913, 2.491], [4.917, 2.546, 4.82], [8.291, 5.716, 9.921], [3.303, 0.037, 0.226], [4.009, 3.291, 7.816], [2.899, 5.915, 5.727]]}}, "structure_relaxed_by_dft": {"cubic_cell_side_angstrom": 11.327, "positions_angstrom": {"La": [[10.803, 6.61, 5.826], [7.638, 4.649, 2.36], [6.297, 0.226, 7.04], [0.086, 2.341, 0.943], [4.829, 3.644, 11.271], [1.768, 8.863, 3.335], [10.735, 6.6, 0.742], [9.601, 8.677, 8.821], [5.496, 10.091, 3.452], [1.112, 4.841, 9.337], [10.049, 10.871, 4.584], [10.991, 10.352, 0.568], [5.917, 9.098, 10.93], [7.012, 5.476, 6.002]], "O": [[10.239, 8.528, 10.996], [1.46, 9.266, 9.083], [0.36, 4.132, 5.723], [6.833, 2.569, 1.051], [8.246, 4.745, 8.067], [7.665, 7.443, 9.964], [3.269, 4.806, 1.285], [3.107, 5.34, 3.765], [0.751, 9.936, 5.316], [4.066, 8.042, 3.152], [10.156, 6.1, 9.481], [0.038, 5.415, 3.42], [3.107, 10.806, 3.674], [3.228, 9.346, 6.772], [1.056, 3.072, 3.099], [9.451, 0.932, 0.911], [3.933, 7.767, 8.997], [2.202, 1.184, 1.479], [10.482, 1.988, 4.918], [4.614, 10.672, 1.305], [1.96, 2.812, 7.75], [5.847, 9.511, 5.87], [7.237, 7.383, 4.381], [0.721, 4.546, 0.776], [1.041, 0.143, 7.605], [3.441, 4.164, 9.396], [5.611, 4.321, 7.497], [4.326, 6.832, 6.211], [8.177, 2.202, 9.737], [11.287, 2.716, 9.986], [8.458, 10.097, 6.902], [6.674, 4.54, 10.06], [0.424, 0.128, 2.972], [1.494, 6.838, 10.503], [7.073, 8.917, 1.838], [7.838, 9.983, 4.188], [10.127, 9.203, 2.471], [8.937, 6.645, 2.356], [1.907, 9.441, 0.636], [3.624, 4.003, 5.955], [10.598, 1.962, 7.581], [5.672, 5.78, 1.739], [9.018, 4.718, 4.717], [1.762, 1.393, 5.261], [5.395, 2.274, 8.876], [1.309, 0.464, 10.516], [8.839, 7.266, 6.904], [5.87, 0.96, 4.601], [7.444, 2.264, 6.933], [6.112, 3.888, 4.349], [3.757, 10.068, 10.22], [10.125, 11.121, 9.627], [9.557, 8.405, 4.811], [4.069, 1.539, 10.916], [4.036, 7.614, 0.341], [1.662, 7.222, 5.019], [9.662, 3.285, 2.414], [0.018, 8.364, 7.279], [8.821, 5.122, 0.243], [6.529, 7.522, 7.152], [4.419, 1.729, 6.582], [1.761, 5.754, 7.24], [3.679, 2.3, 3.434], [1.802, 6.815, 2.036], [5.776, 9.736, 8.513], [7.047, 11.121, 10.96]], "Ta": [[4.862, 8.442, 7.465], [1.402, 9.662, 7.093], [0.099, 0.994, 9.128], [7.856, 1.358, 0.054], [0.646, 2.396, 6.398], [8.46, 8.339, 2.993], [10.451, 3.707, 4.045], [7.087, 3.222, 8.47], [2.104, 1.009, 3.413], [4.007, 6.608, 1.922], [7.77, 8.616, 5.909], [2.538, 8.393, 10.35], [1.691, 4.859, 2.482], [4.887, 2.538, 4.811], [8.294, 5.697, 9.865], [3.264, 0.04, 0.201], [4.002, 3.254, 7.81], [2.854, 5.878, 5.716]]}}, "run_times": ["melt and quench on the learned potential PET-MAD-S 1.6, 4 runs (98 to 99 atoms): 5,166 to 6,455 s each on 4 vCPUs (Intel Xeon).", "r²SCAN+rVV10 relaxation in VASP, 6 runs (98 to 99 atoms): 537 to 20,572 s each on 16 vCPUs (AMD EPYC, Intel Xeon).", "r²SCAN response to a field in VASP, 4 runs (98 to 99 atoms): 1,926 to 3,980 s each on 16 vCPUs (AMD EPYC).", "r²SCAN+rVV10 force constants in VASP, 4 runs (98 to 99 atoms): 919 to 1,114 s each on 16 vCPUs (AMD EPYC, Intel Xeon).", "r²SCAN+rVV10 elastic constants in VASP, 6 runs (98 to 99 atoms): 1,177 to 3,956 s each on 16 vCPUs (AMD EPYC, Intel Xeon).", "HSE06 levels in VASP, 4 runs (98 to 99 atoms): 301 to 461 s each on 16 vCPUs (AMD EPYC).", "r²SCAN optical spectrum in VASP, 4 runs (98 to 99 atoms): 917 to 1,857 s each on 16 vCPUs (AMD EPYC, Intel Xeon).", "melt and quench on the learned potential PET-MAD-S 1.6 (with VASP's single points, to correct its pressure), 2 runs (98 atoms): 5,837 to 5,846 s each on 4 vCPUs (AMD EPYC)."]}